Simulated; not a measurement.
{"formula": "BeS", "space_group": "F-43m", "property": "point defect", "of": {"defect": "interstitial Be"}, "method": {"name": "r²SCAN supercell at one k-point, searched from several starting structures in PBEsol, corrected for its size, and set against HSE06's band edges", "program": "VASP 6.6.1, with our DFT code for the band edges and the permittivity, and pydefect 0.10.1 for the correction", "known_error": "This sort of defect wasn't checked systematically, but donors' levels deeper than 0.1 eV were 0.4 eV from measured ones on average, and anion vacancies' 0.6 eV; formation energies were 0.5 eV off for Schottky and Frenkel pairs, nearly all in halides, and a like calculation of neutral oxygen vacancies was 0.8 eV off."}, "notes": ["Each charge's spin was chosen in PBEsol, at a k-point that splits degenerate levels, so a higher one may be the true one. Only the nearest neighbours are listed, so longer bonds may be left out.", "The remaining notes are on the crystal's structure and ground state.", "The gap in r²SCAN is typically 20 to 30% too narrow, by our tests."], "caution": "Some of these results are doubtful; see the notes after them.", "structure": {"cell": {"a": 4.869}, "sites": [["Be", "4a", 0, 0, 0], ["S", "4c", 0.25, 0.25, 0.25]], "relaxed_in": "r²SCAN", "starting_structure": "a measured one from the Crystallography Open Database"}, "values": {"stable_charges": null, "transition_levels": null, "formation_energy_with_fermi_level_at_valence_band_top_eV": null, "formation_energy_with_fermi_level_in_mid_gap_eV": null}, "ground_state": {"method": "r²SCAN", "program": "our DFT code", "energy_above_hull_meV_per_atom": 0, "magnetic_order": "none"}, "notes_on_the_results": {"notes": ["Charges from +2 to −2 were calculated, in a supercell of 54 atoms whose images lie 10.3 Å apart. There, at one mean-value k-point, away from Γ, VASP relaxed 13 defect structures with PBEsol, and then, with r²SCAN, the best at each charge that the defect held. A relaxation stops, often at its first step in the second functional, once it is predicted to gain under 4 meV more in the first or 8 meV in the second, and that gain is counted. One that runs out of steps may have up to 50 meV left. The size correction (after Kumagai and Oba) uses a static permittivity of 7.1.", "The band edges are HSE06's, by our DFT code, 4.1 eV apart. Aligned by the mean electrostatic potential, HSE06's valence-band top lies 0.45 eV below r²SCAN's, and its conduction-band bottom 0.04 eV above r²SCAN's, whose gap is 3.60 eV with the supercell's settings. Unless it is said below, a deep level stays put while those edges move, so its depth changes by that edge's shift.", "The defect's levels aren't settled, since at a charge of 0 the whole cell rearranged. Started from the same rearrangement, the perfect supercell gains nothing that matters in PBEsol, so the rearrangement is the defect's own, and reaches too far for this cell.", "The study goes on without counting those runs of the defect, so none of the numbers below is settled. As the Fermi level rises through the gap, the defect's charge goes from +2 to +1, then 0, then −1. (+2/+1) lies 3.04 eV above the valence-band top and 1.05 eV below the conduction-band bottom. (+1/0) lies 3.51 eV above the valence-band top and 0.58 eV below the conduction-band bottom. (0/−1) lies 4.03 eV above the valence-band top and 0.06 eV below the conduction-band bottom.", "At a charge of +2, it has 4 S at 2.08 to 2.10 Å. At a charge of +1, with one unpaired electron and 69% of the atoms' spin on five Be, it has 4 S at 2.08 Å and 5 Be at 2.51 Å. At a charge of 0, it has 3 S at 2.06 Å and 4 Be at 2.09 to 2.15 Å, and one Be atom has moved 1.0 Å towards it. At a charge of −1, with one unpaired electron and 54% of the atoms' spin on one Be, it has 3 S at 2.00 to 2.14 Å and 3 Be at 2.07 to 2.11 Å, and one Be atom has moved 1.2 Å away from it.", "Formation energy, not settled: 2.45 eV with the Fermi level in mid-gap (−1.64 eV at the valence-band top and 4.85 eV at the conduction-band bottom), under the conditions of growth that favour the defect most, with a chemical potential, counted from the element at 0 K, of 0.00 eV for Be, in equilibrium with elemental Be. Under the conditions that favour it least, it costs 2.44 eV more. Where the energy is below zero, the defect would form until it had moved the Fermi level.", "At a charge of +1 the defect can capture a hole from the valence-band top, which frees 3.04 eV. Its luminescence isn't settled, since its levels aren't, so these numbers are only for information. The atoms then move, by 1.8 amu^½ Å in mass-weighted distance, and give 0.80 eV to phonons, so the emission peaks at 2.25 eV. By the forces that set off that motion, the phonons' mean energy is 52 meV, and so the Huang–Rhys factor is 15. That makes the band 0.48 eV wide at half its height in the cold, and 0.55 eV at 300 K. The two states' parabolas cross 1.6 eV up, which is the classical barrier to capture without light. Any error in HSE06's gap passes into these energies.", "At a charge of 0 and −2 at least one starting structure didn't settle, or rearranged the whole cell, and is left out.", "These further numbers aren't settled. Another state at a charge of 0 isn't counted, since the whole cell rearranged. If it is counted, then by r²SCAN's own states, at +2, +1, 0, −1 and −2, (+2/0) lies 1.44 eV below the conduction-band bottom. At a charge of +1 the search for a trapped electron found one that is bound by 1.28 eV, but only 15% of it lies on its leading atom. The distortion that traps the electron costs 1.45 eV, so that its light would peak at 1.36 eV."]}, "run_times": {"this_property": ["Our DFT code, r²SCAN single point (2 atoms, 7×7×7 k-mesh): 1 s on 4 vCPUs (Intel Xeon).", "Our DFT code, HSE06 single point with band energies (2 atoms, 6×6×6 k-mesh, bands at 2 k-points): 3 s on 16 vCPUs (AMD EPYC).", "Our DFT code, r²SCAN single point with band energies (2 atoms, 9×9×9 k-mesh, bands at 4 k-points): 2 s on 4 vCPUs (AMD EPYC).", "Our DFT code, r²SCAN DFPT Γ-point phonons, permittivity and Born charges with their ground state (2 atoms, 7×7×7 k-mesh, 8×8×8 k-mesh for the field's response in a reduced basis): 19 s on 4 vCPUs (AMD EPYC).", "pydefect, finite-size charge corrections, 23 runs: 2 to 4 s each on 4 vCPUs (AMD EPYC), summing to 60 s.", "Its runs, timed or not, include those on the perfect crystal, and any on an element, but not those behind its hull of competing phases."]}}